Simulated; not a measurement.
{"formula": "Li2CaPuCl8", "space_group": "P-1", "property": "magnetic ground state among collinear orders", "method": {"name": "r²SCAN+rVV10", "program": "dft", "known_error": "On compounds of Ce, Yb and the actinides in our tests, it told rightly whether a magnet has a net moment or is an antiferromagnet in 29 of 41, and gave moments to 30 of 43 that have no magnetic order."}, "notes": ["The moments are spins alone, and a site's is that within a sphere whose radius is about 0.4 of its atom's shortest bond.", "The values with spin–orbit coupling rest on a further run, with no atom moved and the spins started along c. All the others leave it out. A small change in an actinide's spin doesn't show that the coupling matters little.", "A partly filled 5f shell has several states in r²SCAN, and a calculation can end in one that is up to 0.1 eV per atom above the lowest, with another gap and another ranking of the magnetic orders.", "The moments on plutonium are the spins alone, without the orbital moment, which opposes the spin and is usually as large or larger. The real moments on plutonium, and their order, may be quite different, or they may vanish.", "r²SCAN puts the filled 5f levels of plutonium too high and the empty ones too low, so the real gap may be much wider than r²SCAN's, as it was by 1.5 to 2 eV in our tests of three dioxides."], "caution": "Some of these results are doubtful; see the notes after them.", "structure": {"cell": {"a": 6.322, "b": 6.421, "c": 8.205, "alpha": 73.44, "beta": 89.08, "gamma": 78.35}, "sites": [["Li", "2i", 0.4528, 0.3583, 0.1734], ["Ca", "1a", 0, 0, 0], ["Pu", "1b", 0, 0, 0.5], ["Cl", "2i", 0.1212, 0.2261, 0.6848], ["Cl", "2i", 0.1003, 0.2541, 0.202], ["Cl", "2i", 0.3779, 0.7489, 0.5523], ["Cl", "2i", 0.3942, 0.7416, 0.0598]], "relaxed_in": "r²SCAN+rVV10", "starting_structure": "a calculated one from the Alexandria database"}, "values": {"magnetic_order": "ferromagnetic", "kind_of_order_is_decided_in_this_method": false, "net_moment_μB_per_formula_unit": 4.0, "magnetisation_T": 0.15, "site_moments_μB": {"Pu": 3.84}, "with_spin_orbit": {"sizes_of_spin_moments_μB": {"Pu": 3.66}, "net_spin_moment_μB_per_formula_unit": 3.85}, "without_it_on_the_same_k_points": {"sizes_of_spin_moments_μB": {"Pu": 3.84}, "net_spin_moment_μB_per_formula_unit": 4.0}, "list_of_orders": [{"order": "parallel spins", "energy_meV_per_magnetic_atom": 0}, {"order": "spins opposed in none of the Pu–Pu pairs at 6.32 Å, none at 6.42 Å and all at 8.21 Å", "energy_meV_per_magnetic_atom": 0.0}, {"order": "spins opposed in none of the Pu–Pu pairs at 6.32 Å, all at 6.42 Å and all at 8.21 Å", "energy_meV_per_magnetic_atom": 0.1}, {"order": "spins opposed in none of the Pu–Pu pairs at 6.32 Å, all at 6.42 Å and none at 8.21 Å", "energy_meV_per_magnetic_atom": 0.2}, {"order": "spins opposed in all of the Pu–Pu pairs at 6.32 Å, none at 6.42 Å and none at 8.21 Å", "energy_meV_per_magnetic_atom": 0.2}]}, "ground_state": {"method": "r²SCAN+rVV10", "program": "dft", "energy_above_hull_meV_per_atom": 47}, "notes_on_the_results": {"notes": ["By their coarse meshes of k-points, the list's energies can be several meV off.", "The lowest orders that were compared lie within 1 meV per magnetic atom of each other, so in this method the crystal would order only below about 10 K, if at all, unless other pairs of spins couple more strongly.", "The magnetic order is undecided, since the lowest states are too close to rank with confidence. One of them has opposed spins and no net moment, and the values are for another.", "This is the lowest state found from eight collinear starts. The list's distances and energies, per Pu, are from rougher runs with fewer k-points, on the structure relaxed from parallel spins. With the full k-points, and relaxed only where that promised a gain, the best other state lies 0.1 meV per Pu higher. The gap depends on the order: in r²SCAN+rVV10 and on the same k-points, another state, with opposed spins and no net moment, has a gap that is 0.07 eV wider. The list leaves out further states, from +0.2 up."]}}